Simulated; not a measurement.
{"formula": "Cs2KRuOF5", "space_group": "I4mm", "property": "refractive index and optical absorption", "method": {"name": "r²SCAN by independent particles, moved to HSE06's gap, without excitons, local fields, phonons or spin–orbit coupling", "program": "dft", "known_error": "We have no test on magnets, and in our tests on 54 other crystals with direct gaps over 1.2 eV, it missed the refractive index measured below the gap by 3% on average."}, "notes": ["The onsets share the error of HSE06's gap. In our one test on a magnet of a 4d or 5d metal HSE06's gap was about 2 eV wider than the measured one, and in 44 magnetic insulators of 3d metals it missed by 0.7 eV on average.", "The remaining notes are on the crystal's structure and ground state.", "r²SCAN can choose the wrong magnetic order, or give one to a crystal that really has none."], "caution": "Some of these results are doubtful; see the notes after them.", "structure": {"cell": {"a": 6.453, "c": 9.023}, "sites": [["Cs", "4b", 0, 0.5, 0], ["K", "2a", 0, 0, 0.2486], ["Ru", "2a", 0, 0, 0.7605], ["O", "2a", 0, 0, 0.9569], ["F", "2a", 0, 0, 0.5328], ["F", "8c", 0.2196, 0.2196, 0.7487]], "relaxed_in": "r²SCAN", "starting_structure": "a calculated one from the Open Quantum Materials Database"}, "values": {"refractive_index_at_long_wavelengths": 1.61, "electronic_permittivity": 2.6, "refractive_index_at_589_nm": 1.63, "refractive_index_at_589_nm_by_polarisation": {"across c": 1.58, "along c": 1.73}, "birefringence_at_long_wavelengths": 0.131, "birefringence_at_589_nm": 0.147, "abbe_number": 44, "onset_of_direct_absorption_at_1_per_μm_eV": 3.77, "onset_above_band_gap_eV": 0.44, "onset_of_direct_absorption_at_10_per_μm_eV": 5.74, "direct_absorption_at_589_nm_per_μm": 0, "efficiency_of_an_ideal_solar_cell_0.5_μm_thick_by_direct_absorption_percent": 0.3}, "ground_state": {"method": "r²SCAN", "program": "dft", "energy_above_hull_meV_per_atom": 0, "magnetic_order": "antiferromagnetic"}, "notes_on_the_results": {"notes": ["Every transition is moved up by 1.74 eV, which makes the least direct gap 3.33 eV, as in HSE06. That is also its band gap.", "The transition across r²SCAN's least direct gap is forbidden or nearly so: its Kane energy 2|p|²/m is under 0.01 eV. No transition at that point up to 3.0 eV higher has a mean Kane energy of 1 eV.", "Direct absorption that is under 1 per μm, but can still matter in a thick piece, begins at the least direct gap of 3.33 eV.", "The polarisations' onsets lie close together: their spread, from where one reaches 1 per μm to where all do, is 0.03 eV.", "Up to 10 eV, the mean ε₂, smoothed by 0.1 eV, has 5 peaks, of which the lowest in energy and the most prominent are 0.17 at 3.8 eV, 4.1 at 5.8 eV, 0.85 at 7.2 eV and 5.0 at 9.1 eV.", "The shift exceeds the gap that it corrects, so the strength of the absorption near the edge is uncertain. Where that absorption is strong, the index is uncertain too, even at long wavelengths. In a magnet one shift for all transitions is crude, and those within an ion's own shell, which colour many such crystals, are missing.", "The order of its spins splits polarisations that the given structure makes alike, so the spread of the onsets is unsure, and the birefringence may owe something to that order.", "The remaining notes are on the crystal's structure and ground state.", "Without a U, the gap in r²SCAN of a compound with moments on an open d shell can be several times too narrow.", "The ground state leaves out spin–orbit coupling, which is strong on Ru, and can change or remove the moments, and with them the order and any gap."]}, "run_times": {"this_property": ["HSE06 single point (20 atoms, 32 k-points, spin-polarised): 55 s on 16 vCPUs (Intel Xeon).", "r²SCAN single point with independent-particle optics (20 atoms, 96 k-points, 24-point k-mesh for the optics, 168 bands, k·p interpolation between the k-points, spin-polarised): 93 s on 16 vCPUs (Intel Xeon).", "r²SCAN single point with independent-particle optics (20 atoms, 96 k-points, 1 k-point for the optics, 42 empty bands, spin-polarised): 60 s on 16 vCPUs (Intel Xeon).", "Together these used 55 vCPU-minutes."]}}